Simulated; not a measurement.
{"formula": "BaVS3", "space_group": "Cc", "property": "vacancy", "of": {"defect": "S vacancy", "charge": 0}, "method": {"name": "r²SCAN supercell, relaxed in a fixed cell", "program": "dft", "known_error": "In 25 pure metals the vacancy's energy was 0.3 eV from the measured one on average and up to 1.1 eV off, and five vacancies other than O's in compounds with a gap were 0.2 to 1.1 eV too low; no alloy or metallic compound was checked, and of magnetic compounds only two oxides, whose O vacancies were 0.3 and 0.9 eV too high."}, "notes": ["Only the neutral defect was calculated, though in a crystal with a gap a charged one may cost less.", "An element's sites are numbered in the order in which the structure lists them.", "The remaining notes are on the crystal's structure and ground state.", "r²SCAN can choose the wrong magnetic order, or give one to a crystal that really has none."], "caution": "The crystal's structure or ground state is in some doubt; see the notes after the results.", "values": {"formation_energy_with_its_atom_put_in_its_element_eV": null, "element_as": null, "change_of_net_moment_muB": null}, "structure": {"cell": {"a": 6.882, "b": 11.819, "c": 5.922, "beta": 99.84}, "sites": [["Ba", "4a", 0, 0.1703, 0], ["V", "4a", 0.0161, 0.457, 0.6855], ["S", "4a", 0.017, 0.2975, 0.5146], ["S", "4a", 0.2461, 0.4381, 0.0302], ["S", "4a", 0.2834, 0.0593, 0.4337]], "relaxed_in": "r²SCAN", "starting_structure": "a calculated one from the Materials Project"}, "ground_state": {"method": "r²SCAN", "program": "dft", "energy_above_hull_meV_per_atom": 6, "magnetic_order": "ferromagnetic"}, "notes_on_the_results": {"notes": ["Its energy isn't settled. It changes the moments of atoms over 5.0 Å away by up to 0.7 μB, so the supercell has left the crystal's magnetic state. In a supercell of 60 atoms that repeats every 11.8 Å, the calculation gave 1.24 eV for the vacancy on S1, against orthorhombic S₈ (space group Fddd). The cell's net moment changed by +2.00 μB. A lone vacancy's energy in this crystal may be very different, so nothing here counts as a value. A learned potential (PET-OMat) gave DFT its first guess.", "The remaining notes are on the crystal's structure and ground state.", "The crystal's relaxation began in space group C222_1 with 10 atoms in the primitive cell, and didn't keep that symmetry.", "Without a U, the gap in r²SCAN of a compound with moments on an open d shell can be several times too narrow."]}, "run_times": {"this_property": ["The learned potential PET-OMat, relaxations of a supercell with a vacancy (59 atoms, 6 defect positions): 58 s on 16 vCPUs (AMD EPYC).", "r²SCAN relaxation in a fixed cell, 13 runs (8 k-points, spin-polarised): from 84 s (59 atoms, 7 steps) to 6.4 min (59 atoms, 17 steps) on 16 vCPUs, summing to 53 min.", "r²SCAN single point, 15 runs (spin-polarised): from 13 s (20 atoms, 24 k-points) to 4.8 min (59 atoms, 36 k-points) on 16 vCPUs, summing to 32 min.", "Together these used 23 vCPU-hours.", "Its runs, timed or not, include those on the perfect crystal, but not any shared ones behind its element's energy."]}}